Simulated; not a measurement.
{"formula": "Ba2TaO5", "space_group": "Pnma", "property": "relaxed structure and formation energy", "method": {"name": "r²SCAN", "program": "dft", "known_error": "On oxides and halides in our tests, it missed measured formation enthalpies by 0.07 eV per atom and volumes by 1% on average. Its competing phases and elements may have used any of our builds. Put on one zero, their energies agreed within 0.13 meV per atom in nine of ten, but about one magnetic run in fifty ended in another state."}, "notes": ["The values with spin–orbit coupling rest on a further run, with no atom moved and the spins started along c. All the others leave it out.", "The hull is built from a list of measured and predicted phases of these elements, in the same method. Most of those were relaxed by a learned potential and then loosely by DFT, which in a few left the potential's cell as it was.", "In our tests the cohesive energies of 22 transition metals missed by 0.4 eV per atom on average, and a compound carries its elements' errors in proportion.", "A label such as Ba1 counts that element's sites, in the structure's order.", "The formation energy is relative to bcc Ba, bcc Ta and O₂ molecules.", "Our list of phases has no other structure of this formula, so none was compared.", "Where the moments lie on non-metals, the gap in r²SCAN can be far narrower than a hybrid functional's.", "r²SCAN can choose the wrong magnetic order, or give one to a crystal that really has none."], "caution": "Some of these results are doubtful; see the notes after them.", "values": {"formation_energy_eV_per_atom": -2.975, "energy_above_hull_meV_per_atom": 86, "cohesive_energy_eV_per_atom": 6.25, "band_gap_eV": 1.09, "gap_is_direct": true, "least_direct_gap_eV": 1.09, "density_g_per_cm3": 6.94, "volume_Å3_per_atom": 16.02, "magnetic_order": "ferromagnetic", "kind_of_order_is_decided_in_this_method": false, "net_moment_μB_per_formula_unit": 1.0, "formation_energy_with_spin_orbit_eV_per_atom": -2.974, "band_gap_with_spin_orbit_eV": 1.09, "dimensions_of_bonding": 3, "is_polar": false, "nearest_neighbours_Å": {"Ta–O": 1.87, "Ba–O": 2.63}, "neighbours": {"Ba1": "10 O at 2.63 to 3.03 Å", "Ba2": "10 O at 2.75 to 3.10 Å [1 more O at 3.64 Å]", "Ta": "6 O (4 at 1.87 to 1.96 and 2 at 2.22 Å) [TaO₆ octahedron, uneven bonds, angles 73 to 101°]", "O1": "2 Ta at 2.22 Å (180° apart) and 4 Ba (2 at 2.89 and 2 at 3.10 Å)", "O2": "1 Ta at 1.93 Å and 4 Ba (1 at 2.63, 1 at 2.64 and 2 at 2.97 Å)", "O3 and O4": "1 Ta at 1.87 to 1.96 Å and 4 Ba at 2.75 to 3.03 Å"}, "shortest_distances_of_other_pairs_Å": {"Ba–Ta": 3.54, "Ba–Ba": 3.88}, "lowest_mixture_of_other_formulas": [{"formula": "Ba5Ta4O15", "space_group": "P-3m1", "share_of_atoms": 0.5, "formation_energy_eV_per_atom": -3.315, "structure_is_from": "the Materials Project"}, {"formula": "Ba5Ta2O9(O2)", "space_group": "C2/c", "share_of_atoms": 0.375, "formation_energy_eV_per_atom": -3.048, "structure_is_by_analogy": true}, {"formula": "BaO2", "space_group": "I4/mmm", "share_of_atoms": 0.125, "formation_energy_eV_per_atom": -2.087, "structure_is_from": "the Materials Project"}], "energy_above_that_mixture_meV_per_atom": 86}, "structure": {"cell": {"a": 7.632, "b": 5.863, "c": 11.457}, "sites": [["Ba", "4c", 0.0205, 0.25, 0.2165], ["Ba", "4c", 0.3346, 0.25, 0.9158], ["Ta", "4c", 0.3034, 0.25, 0.5623], ["O", "4a", 0, 0, 0], ["O", "4c", 0.2248, 0.25, 0.402], ["O", "4c", 0.4955, 0.25, 0.6763], ["O", "8d", 0.1685, 0.0059, 0.6171]], "relaxed_in": "r²SCAN", "before_relaxation": {"source": "a calculated one from the Alexandria database", "space_group": "Pnma", "cell": {"a": 7.701, "b": 5.929, "c": 11.623}, "sites": [["Ba", "4c", 0.0204, 0.25, 0.2154], ["Ba", "4c", 0.3341, 0.25, 0.918], ["Ta", "4c", 0.306, 0.25, 0.5608], ["O", "4a", 0, 0, 0], ["O", "4c", 0.2241, 0.25, 0.4021], ["O", "4c", 0.4962, 0.25, 0.6773], ["O", "8d", 0.1703, 0.0071, 0.617]]}}, "notes_on_the_results": {"notes": ["DFT reaches this structure both by itself and after a learned potential has taken the relaxation's first steps. No distortion of lower symmetry was looked for, except any that an order of spins or orbitals brings, so the crystal may be unstable against one.", "Through its 10 O, Ba1 shares faces with 7 Ba and 3 Ta, an edge with 1 Ba, and corners with 6 Ba and 3 Ta. Through its 10 O, Ba2 shares faces with 5 Ba and 3 Ta, edges with 3 Ba and 1 Ta, and corners with 8 Ba and 1 Ta. Through its 6 O, Ta shares faces with 6 Ba, an edge with 1 Ba, and corners with 4 Ba and 2 Ta (Ta–O–Ta 180°).", "The magnetic order is undecided, since the lowest states are too close to rank with confidence.", "The band gap is direct, at a point near k = (0, 0, 0.33). Both edges of the gap belong to the minority spin. The valence bands are as high at Γ, to within 0.01 eV. Here k is in the reciprocal axes of the conventional cell."]}, "run_times": {"relaxation_and_ground_state": ["The learned potential PET-MAD, first guess at the structure, which DFT may not use (32 atoms): 19 s on 4 vCPUs (AMD EPYC).", "r²SCAN single point, 26 runs (32 atoms): from 14 s (12 k-points, light settings) to 39 s (12 k-points, spin-polarised, light settings) on 4 vCPUs (AMD EPYC), summing to 12 min.", "r²SCAN single point, 17 runs (spin-polarised): from 9 s (32 atoms, 12 k-points, light settings) to 34 s (32 atoms, 80 k-points) on 16 vCPUs (AMD EPYC), summing to 4.5 min.", "r²SCAN relaxation, 2 runs (32 atoms, spin-polarised): 25 s (16 k-points, 7 steps) and 38 s (36 k-points, 8 steps) on 16 vCPUs (AMD EPYC).", "r²SCAN single point with band energies, 5 runs (32 atoms, spin-polarised): from 20 s (12 k-points, bands at 17 k-points) to 57 s (80 k-points, bands at 58 k-points) on 16 vCPUs (AMD EPYC), summing to 3.0 min.", "r²SCAN+SOC single point with band energies (32 atoms, 12 k-points, bands at 17 k-points): 3.4 min on 16 vCPUs (AMD EPYC).", "Together these used 4.0 vCPU-hours."]}}